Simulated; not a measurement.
{"formula": "Ag6ReCl12", "space_group": "R-3", "property": "band gap", "method": {"name": "HSE06, without phonons or spin–orbit coupling", "program": "dft", "known_error": "In our tests HSE06 and r²SCAN disagreed on which magnets are half-metals, as on Co₂MnSi and Co₂FeSi, and we have no test of one spin's gap against measurement."}, "notes": ["HSE06 exaggerates a metal's splitting of the spins, and can make a half-metal of one that really has no such gap, or no moments.", "The calculation keeps the crystal's symmetry, so it could miss a gap that needs orbitals or charges to order, or atoms to pair.", "Spin–orbit coupling, which is left out, can open a gap in a partly filled 4d or 5d shell.", "The remaining notes are on the crystal's structure and ground state.", "Without a U, r²SCAN+rVV10 can turn an insulating oxide or halide with moments into a metal.", "The magnetic orders were compared without spin–orbit coupling, which is strong on Re, and can change which is lowest.", "r²SCAN+rVV10 can give a metal moments that are too large, or that the real one lacks, and can choose the wrong order."], "structure": {"cell": {"a": 11.399, "c": 11.611}, "sites": [["Ag", "18f", 0.0255, 0.2577, 0.6301], ["Re", "3a", 0, 0, 0], ["Cl", "18f", 0.0101, 0.2081, 0.3839], ["Cl", "18f", 0.0323, 0.1809, 0.8849]], "relaxed_in": "r²SCAN+rVV10", "starting_structure": "a calculated one from the Alexandria database"}, "values": {"band_gap_eV": 0.0, "gap_of_one_spin_eV": 2.22}, "ground_state": {"method": "r²SCAN+rVV10", "program": "dft", "energy_above_hull_meV_per_atom": 11, "band_gap_eV": 0.0, "band_gap_with_spin_orbit_eV": 0.0, "magnetic_order": "ferromagnetic"}, "notes_on_the_results": {"notes": ["It is a half-metal in HSE06: the minority spin has a gap of 2.22 eV, with the Fermi level about 0.2 eV above the gap's lower edge.", "In r²SCAN+rVV10 it isn't a half-metal.", "The remaining notes are on the crystal's structure and ground state.", "The ground state's Fermi level lies about 0.3 eV below a gap of about 0.8 eV, with 2 holes between them for every 19 atoms."]}, "run_times": {"this_property": ["HSE06 single point with band energies, 2 runs (19 atoms, 54 k-points, bands at 7 k-points, spin-polarised): 2.3 to 4.7 min each on 32 vCPUs (Intel Xeon).", "PBEsol+U single point, 6 runs (19 atoms, 2×2×2 k-mesh, spin-polarised): 11 to 23 s each on 4 vCPUs (Intel Xeon), summing to 1.8 min.", "PBEsol+U search for the lowest filling of the orbitals (19 atoms, 2×2×2 k-mesh, spin-polarised, light settings): 92 s on 4 vCPUs (Intel Xeon).", "Together these used 4.0 vCPU-hours."]}}